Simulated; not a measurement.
{"formula": "Y6SeO12", "space_group": "R-3", "property": "point defect", "of": {"defect": "interstitial Li"}, "method": {"name": "HSE06 supercell at one k-point, with the atoms held where r²SCAN left them after a search in PBEsol, and corrected for its size", "program": "VASP 6.6.1, with our DFT code for the band gap and the permittivities, and pydefect 0.10.1 for the correction"}, "notes": ["Charges from +1 to −1 were calculated, in a supercell of 76 atoms whose images lie 9.7 Å apart. There, at one mean-value k-point, away from Γ, VASP relaxed seven defect structures with PBEsol, and then, with r²SCAN, the best at each charge that the defect held. A relaxation stops, often at its first step in the second functional, once it is predicted to gain under 4 meV more in the first or 8 meV in the second, and that gain is counted. One that runs out of steps may have up to 50 meV left. The size correction (after Kumagai and Oba) uses a static permittivity of 14.3 to 15.6 by axis.", "Only its likeliest places were calculated, so a lower one may have been missed. Only the nearest neighbours are listed, so longer bonds may be left out.", "The remaining notes are on the crystal's structure and ground state.", "The gap in r²SCAN is typically 20 to 30% too narrow, by our tests."], "caution": "Some of these results are doubtful; see the notes after them.", "values": {"host_band_gap_eV": 3.92, "stable_charges": [1], "further_charges_may_be_stable": true, "transition_levels": []}, "structure": {"cell": {"a": 9.664, "c": 9.29}, "sites": [["Y", "18f", 0.045, 0.2554, 0.6456], ["Se", "3a", 0, 0, 0], ["O", "18f", 0.0337, 0.2266, 0.4033], ["O", "18f", 0.0436, 0.1772, 0.8925]], "relaxed_in": "r²SCAN", "starting_structure": "a guess, made by putting other elements into another crystal's structure, and relaxing or resizing it with learned potentials"}, "ground_state": {"method": "r²SCAN", "program": "our DFT code", "energy_above_hull_meV_per_atom": 8, "magnetic_order": "none"}, "notes_on_the_results": {"notes": ["VASP then ran HSE06 on two of the defect's structures and on the perfect cell, with the atoms held. Those are the states that were stable in r²SCAN or might become so, and the hybrid hasn't tested any other charge. The valence-band top is the perfect cell's highest level, moved by r²SCAN's step from its k-point to the true top, and the gap of 3.9 eV is HSE06's by our DFT code.", "The study in r²SCAN has these doubts. A charge more negative than 0 would be unusual for this defect, and isn't counted. Whether a charge more negative than +1 is stable isn't known, since that turns on an energy that this method can't give. The hybrid ran only on its structures, so a level beside a charge of −1 isn't settled here either.", "As the Fermi level rises through the gap, the defect's charge seems to go from +1 to −1. (+1/−1) isn't settled: at a charge of 0, the search for a trapped electron found only one that has at most a quarter of its orbital on any one atom, and whose depth this method can't give. Such a carrier can still be a small polaron that one atom shares with its neighbours. By r²SCAN or r²SCAN+rVV10, with the self-interaction taken out, most that we examined had over two thirds of their orbital on seven atoms. Whatever that state's energy, the charges +1 and −1 cross 2.56 eV above the valence-band top and 1.35 eV below the conduction-band bottom, so the donor level is at least that deep. The charge of −1 may not be stable at all, since the state at a charge of 0 may lie lower.", "Counting from the valence-band top, the study from r²SCAN's energies, in the same gap, has (+1/−1) unsettled at 2.57 eV. Not all of that study's levels are settled.", "At a charge of +1, it has 6 O at 2.14 to 2.16 Å. At a charge of −1, it has 3 O at 1.82 to 1.98 Å.", "At a charge of −1, HSE06 leaves a force of 0.7 eV/Å, net of any in the perfect cell, on an atom, so that state might gain up to some tenths of an eV by relaxing.", "At a charge of −1 the defect has more electrons than its kind usually holds. The extra electrons may be trapped on the host's atoms beside it, and no run shows whether they would be lower if trapped far away.", "HSE06 often makes so wide a gap too narrow, by a few tenths of an eV or, in the widest, by over 2 eV, so levels may lie further from one edge or both than is given, and one just inside the true gap may be missed."], "on_the_method": {"known_error": "This sort of defect wasn't checked systematically, but donors' levels deeper than 0.1 eV were 0.3 eV from measured ones on average, and anion vacancies' 0.5 eV."}}, "run_times": {"this_property": ["Our DFT code, r²SCAN single point (19 atoms, 54 k-points): 7 s on 4 vCPUs (Intel Xeon).", "Our DFT code, HSE06 single point with band energies (19 atoms, 54 k-points, bands at 1 k-point): 68 s on 16 vCPUs (Intel Xeon).", "Our DFT code, r²SCAN single point with band energies (19 atoms, 100 k-points, bands at 4 k-points): 12 s on 4 vCPUs (Intel Xeon).", "Our DFT code, r²SCAN DFPT Γ-point phonons, permittivity and Born charges with their ground state (19 atoms, 81 k-points, further k-points of its own for the field's response): 54 s on 16 vCPUs (AMD EPYC).", "pydefect, finite-size charge corrections, 13 runs: 3 to 6 s each on 4 vCPUs, summing to 51 s.", "Its runs, timed or not, include those on the perfect crystal, and the semilocal search for the defect's structures."]}}